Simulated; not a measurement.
{"series": "Wet etching by HF, with 4 further water molecules: Si–H, with H or SiH₃ on the centre", "what_changes": "the number of SiH₃ groups on the centre", "about": "These values are gathered from the members' own records, and the series may have further members that aren't given here. A pair of members is compared in the methods that have both. The methods disagree on it if two put it in opposite orders, each by more than any stated margin, and it's otherwise too close to tell if one is within that margin. Signs are counted likewise. A percentage is null where the mean size is within the margin. Agreement between methods doesn't show that they're right.", "quantities": [{"quantity": "the free-energy barrier at 25 °C, in kJ/mol, as the largest rise from the separate reactants, their complex or an intermediate", "methods_and_checks": ["Each cluster is a free molecule, whose name gives the bond that breaks after a dash, or as atoms 1 and 2 of its SMILES, and one step's rate isn't a film's etch rate. The functionals' values are def2-TZVPD single points by PySCF 2.15.1, in SMD water unless another continuum is named, on B3LYP-D4's structures, which a learned potential proposed, and with B3LYP-D4's vibrations. Any CCSD(T) is Psi4 1.11's DLPNO, with MP2's correction to the basis limit and ωB97M-V's solvation. The separate reactants are the cluster alone, and the etchant with its waters, each at 1 mol/L but for water, which is pure. Every method's barrier is along the path whose top is the lowest found by ωB97M-V, though it may start from a minimum beside that path, and every method's highest free energy is on that same path, which needn't be the lowest by the other methods. These calculations missed their check against measurements. ωB97M-V's barriers are 13 kJ/mol (17%) off on average for molecules in water, and order 49 of 53 clearly different pairs rightly, but its differences are about as far off as the measured ones are large. Against films' etch rates it's 27 kJ/mol (30%) off for Si, Ge and their compounds, and 44 (54%) too low for metals' oxides. It orders only 24 of 35 clear pairs of films rightly, and wrongly makes nitride faster than silica in dilute HF, and Ge slower than Si in H₂O₂."], "members": [{"member": "SiH(SiH₃)₂–H", "note": "Associative.", "ωB97M-V": 87.4, "PBE0-D3(BJ)": 83.0, "r²SCAN-D4": 76.0, "LC-ωPBE-D3(BJ)": 89.4, "CCSD(T)": 101.5, "ωB97M-V in C-PCM": 96.3}, {"member": "Si(SiH₃)₃–H", "note": "Associative. Its record lists a doubt.", "ωB97M-V": 92.5, "PBE0-D3(BJ)": 89.0, "r²SCAN-D4": 85.7, "LC-ωPBE-D3(BJ)": 96.9, "CCSD(T)": 106.6, "ωB97M-V in C-PCM": 103.3}], "agreement": {"margin": 4.0, "all methods": {"on_each_member's_sign": {"agree": 2, "disagree": 0}, "on_each_pair's_order": {"agree": 1, "disagree": 0}}, "PBE0-D3(BJ) against ωB97M-V": {"on_each_member's_sign": {"agree": 2, "disagree": 0}, "on_each_pair's_order": {"agree": 1, "disagree": 0}, "mean_difference": -3.95, "mean_absolute_difference_as_percent_of_the_mean_size": 4.4, "mean_absolute_difference_in_changes_between_members_as_percent_of_their_mean_size": 17.6}, "r²SCAN-D4 against ωB97M-V": {"on_each_member's_sign": {"agree": 2, "disagree": 0}, "on_each_pair's_order": {"agree": 1, "disagree": 0}, "mean_difference": -9.1, "mean_absolute_difference_as_percent_of_the_mean_size": 10.1, "mean_absolute_difference_in_changes_between_members_as_percent_of_their_mean_size": 90.2}, "LC-ωPBE-D3(BJ) against ωB97M-V": {"on_each_member's_sign": {"agree": 2, "disagree": 0}, "on_each_pair's_order": {"agree": 1, "disagree": 0}, "mean_difference": 3.2, "mean_absolute_difference_as_percent_of_the_mean_size": 3.6, "mean_absolute_difference_in_changes_between_members_as_percent_of_their_mean_size": 47.1}, "CCSD(T) against ωB97M-V": {"on_each_member's_sign": {"agree": 2, "disagree": 0}, "on_each_pair's_order": {"agree": 1, "disagree": 0}, "mean_difference": 14.1, "mean_absolute_difference_as_percent_of_the_mean_size": 15.7, "mean_absolute_difference_in_changes_between_members_as_percent_of_their_mean_size": 0.0}, "ωB97M-V in C-PCM against ωB97M-V": {"on_each_member's_sign": {"agree": 2, "disagree": 0}, "on_each_pair's_order": {"agree": 1, "disagree": 0}, "mean_difference": 9.85, "mean_absolute_difference_as_percent_of_the_mean_size": 11.0, "mean_absolute_difference_in_changes_between_members_as_percent_of_their_mean_size": 37.3}}}, {"quantity": "the path's highest free energy above the separate reactants at 25 °C, in kJ/mol", "methods_and_checks": ["Each cluster is a free molecule, whose name gives the bond that breaks after a dash, or as atoms 1 and 2 of its SMILES, and one step's rate isn't a film's etch rate. The functionals' values are def2-TZVPD single points by PySCF 2.15.1, in SMD water unless another continuum is named, on B3LYP-D4's structures, which a learned potential proposed, and with B3LYP-D4's vibrations. Any CCSD(T) is Psi4 1.11's DLPNO, with MP2's correction to the basis limit and ωB97M-V's solvation. The separate reactants are the cluster alone, and the etchant with its waters, each at 1 mol/L but for water, which is pure. Every method's barrier is along the path whose top is the lowest found by ωB97M-V, though it may start from a minimum beside that path, and every method's highest free energy is on that same path, which needn't be the lowest by the other methods. These calculations missed their check against measurements. ωB97M-V's barriers are 13 kJ/mol (17%) off on average for molecules in water, and order 49 of 53 clearly different pairs rightly, but its differences are about as far off as the measured ones are large. Against films' etch rates it's 27 kJ/mol (30%) off for Si, Ge and their compounds, and 44 (54%) too low for metals' oxides. It orders only 24 of 35 clear pairs of films rightly, and wrongly makes nitride faster than silica in dilute HF, and Ge slower than Si in H₂O₂."], "members": [{"member": "SiH(SiH₃)₂–H", "ωB97M-V": 87.4, "PBE0-D3(BJ)": 83.0, "r²SCAN-D4": 76.0, "LC-ωPBE-D3(BJ)": 89.4, "CCSD(T)": 101.5, "ωB97M-V in C-PCM": 96.3}, {"member": "Si(SiH₃)₃–H", "ωB97M-V": 92.5, "PBE0-D3(BJ)": 89.0, "r²SCAN-D4": 85.7, "LC-ωPBE-D3(BJ)": 96.9, "CCSD(T)": 106.6, "ωB97M-V in C-PCM": 103.3}], "agreement": {"margin": 4.0, "all methods": {"on_each_member's_sign": {"agree": 2, "disagree": 0}, "on_each_pair's_order": {"agree": 1, "disagree": 0}}, "PBE0-D3(BJ) against ωB97M-V": {"on_each_member's_sign": {"agree": 2, "disagree": 0}, "on_each_pair's_order": {"agree": 1, "disagree": 0}, "mean_difference": -3.95, "mean_absolute_difference_as_percent_of_the_mean_size": 4.4, "mean_absolute_difference_in_changes_between_members_as_percent_of_their_mean_size": 17.6}, "r²SCAN-D4 against ωB97M-V": {"on_each_member's_sign": {"agree": 2, "disagree": 0}, "on_each_pair's_order": {"agree": 1, "disagree": 0}, "mean_difference": -9.1, "mean_absolute_difference_as_percent_of_the_mean_size": 10.1, "mean_absolute_difference_in_changes_between_members_as_percent_of_their_mean_size": 90.2}, "LC-ωPBE-D3(BJ) against ωB97M-V": {"on_each_member's_sign": {"agree": 2, "disagree": 0}, "on_each_pair's_order": {"agree": 1, "disagree": 0}, "mean_difference": 3.2, "mean_absolute_difference_as_percent_of_the_mean_size": 3.6, "mean_absolute_difference_in_changes_between_members_as_percent_of_their_mean_size": 47.1}, "CCSD(T) against ωB97M-V": {"on_each_member's_sign": {"agree": 2, "disagree": 0}, "on_each_pair's_order": {"agree": 1, "disagree": 0}, "mean_difference": 14.1, "mean_absolute_difference_as_percent_of_the_mean_size": 15.7, "mean_absolute_difference_in_changes_between_members_as_percent_of_their_mean_size": 0.0}, "ωB97M-V in C-PCM against ωB97M-V": {"on_each_member's_sign": {"agree": 2, "disagree": 0}, "on_each_pair's_order": {"agree": 1, "disagree": 0}, "mean_difference": 9.85, "mean_absolute_difference_as_percent_of_the_mean_size": 11.0, "mean_absolute_difference_in_changes_between_members_as_percent_of_their_mean_size": 37.3}}}, {"quantity": "the free energy of the whole reaction with the neutral reagent, between separate molecules with no explicit water at 25 °C, in kJ/mol", "methods_and_checks": ["Each cluster is a free molecule, whose name gives the bond that breaks after a dash, or as atoms 1 and 2 of its SMILES, and one step's rate isn't a film's etch rate. The functionals' values are def2-TZVPD single points by PySCF 2.15.1, in SMD water unless another continuum is named, on B3LYP-D4's structures, which a learned potential proposed, and with B3LYP-D4's vibrations. Any CCSD(T) is Psi4 1.11's DLPNO, with MP2's correction to the basis limit and ωB97M-V's solvation. The separate reactants are the cluster alone, and the etchant with its waters, each at 1 mol/L but for water, which is pure.", "Against eight measured equilibria, ωB97M-V's net reactions are 28 kJ/mol (109%) too favourable for the four in which HF replaces a borate's OH, and 6 (47%) off on average for the rest.", "Against the NBS tables (Wagman et al., J. Phys. Chem. Ref. Data 11, Suppl. 2, 1982), ωB97M-V in SMD hydrates a lone HF 14 kJ/mol (43%) too weakly, and a water 4 kJ/mol (16%) too strongly, which by itself makes the side with HF too high."], "members": [{"member": "SiH(SiH₃)₂–H", "ωB97M-V": -73.3, "PBE0-D3(BJ)": -63.7, "r²SCAN-D4": -78.0, "LC-ωPBE-D3(BJ)": -67.9, "CCSD(T)": -70.8, "ωB97M-V in C-PCM": -77.9}, {"member": "Si(SiH₃)₃–H", "ωB97M-V": -65.8, "PBE0-D3(BJ)": -56.1, "r²SCAN-D4": -70.6, "LC-ωPBE-D3(BJ)": -60.0, "CCSD(T)": -62.2, "ωB97M-V in C-PCM": -70.2}], "agreement": {"margin": 4.0, "all methods": {"on_each_member's_sign": {"agree": 2, "disagree": 0}, "on_each_pair's_order": {"agree": 1, "disagree": 0}}, "PBE0-D3(BJ) against ωB97M-V": {"on_each_member's_sign": {"agree": 2, "disagree": 0}, "on_each_pair's_order": {"agree": 1, "disagree": 0}, "mean_difference": 9.65, "mean_absolute_difference_as_percent_of_the_mean_size": 13.9, "mean_absolute_difference_in_changes_between_members_as_percent_of_their_mean_size": 1.3}, "r²SCAN-D4 against ωB97M-V": {"on_each_member's_sign": {"agree": 2, "disagree": 0}, "on_each_pair's_order": {"agree": 1, "disagree": 0}, "mean_difference": -4.75, "mean_absolute_difference_as_percent_of_the_mean_size": 6.8, "mean_absolute_difference_in_changes_between_members_as_percent_of_their_mean_size": 1.3}, "LC-ωPBE-D3(BJ) against ωB97M-V": {"on_each_member's_sign": {"agree": 2, "disagree": 0}, "on_each_pair's_order": {"agree": 1, "disagree": 0}, "mean_difference": 5.6, "mean_absolute_difference_as_percent_of_the_mean_size": 8.1, "mean_absolute_difference_in_changes_between_members_as_percent_of_their_mean_size": 5.3}, "CCSD(T) against ωB97M-V": {"on_each_member's_sign": {"agree": 2, "disagree": 0}, "on_each_pair's_order": {"agree": 1, "disagree": 0}, "mean_difference": 3.05, "mean_absolute_difference_as_percent_of_the_mean_size": 4.4, "mean_absolute_difference_in_changes_between_members_as_percent_of_their_mean_size": 14.7}, "ωB97M-V in C-PCM against ωB97M-V": {"on_each_member's_sign": {"agree": 2, "disagree": 0}, "on_each_pair's_order": {"agree": 1, "disagree": 0}, "mean_difference": -4.5, "mean_absolute_difference_as_percent_of_the_mean_size": 6.5, "mean_absolute_difference_in_changes_between_members_as_percent_of_their_mean_size": 2.7}}}]}